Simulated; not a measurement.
{"material": "amorphous Sn₅₂Si₂₁W₂₀Ga₇ oxide", "family": "amorphous oxide semiconductors", "design": {"base": "Sn", "second": "W", "second_percent": 20, "third": "Si", "third_percent": 21, "fourth": "Ga", "fourth_percent": 7}, "nominal_atomic_percent": {"Ga": 2.21, "O": 68.4, "Si": 6.64, "Sn": 16.43, "W": 6.32}, "method": "One cell of this glass, which learned potentials quenched from the melt and DFT then relaxed. One cell's values scatter about the glass's. Springs kept the hot anions from pairing. So fast a quench leaves more disorder than a real glass has, and the composition may really crystallise or unmix. VASP then calculated the cells in r²SCAN+rVV10 at one k-point, without spin. A cell counts as relaxed if no force is over 0.15 eV/Å. A learned potential proposes how the ions follow a strain or a field, and directions in which it slides are pinned. That can leave one cell's modulus a fifth too high. The moduli are Voigt's averages, an upper bound. Neighbours are counted within 1.32 times the cation's usual distance to its three nearest anions, and their means are over the cations. The mean bond length averages each kind of bond's median. The formation energy is from the elements' crystals and molecules, whose runs had their own cutoff and k-meshes, with no correction. The electrons' responses are plain r²SCAN's. The spectrum is of independent electrons on a finer mesh, with the empty bands raised by HSE06's shift. Tauc's line is fitted where α is 30,000 to 200,000 per cm, and no gap is given where it ends well below the cells' lowest transitions. The index is at 633 nm, from ε∞ in a finite field, with that spectrum's dispersion.", "check_against_measurements": {"summary": "Against measurements on dense films and bulk glasses of oxides and oxynitrides, this method's mean error, and its root-mean-square error in a change, were: density 1% low and 5% (45 cases); Young's modulus 18% low and 21% (29 cases); index 1% high and 3% (34 cases); dielectric constant κ 3% low and 37% (76 cases); Tauc gap 13% low and 23% (31 cases, and 1 with no value). Over amorphous materials of all sorts, they were 1% high and 2% for 50 bond lengths, and 1% high and 13% for 53 coordination numbers. No formation energy or thermal conductivity was compared.", "properties": {"density": {"bar": "met", "least_change_taken_as_resolved": "12%"}, "Young's modulus": {"bar": "missed, with an error in a change of 21% (23% among films), against a bar of 11% and 64% for predicting no change", "least_change_taken_as_resolved": "26%"}, "refractive index": {"bar": "missed, with an error in a change of 4.1% among films, against a bar of 3.5% and 19% for predicting no change", "least_change_taken_as_resolved": "7%"}, "dielectric constant κ": {"bar": "missed, with an error in a change of 37% (45% among films), against a bar of 15% and 90% for predicting no change", "least_change_taken_as_resolved": "57%"}, "mean bond length": {"bar": "missed, with an error in a change of 2.7% among films, against a bar of 2% and 22% for predicting no change", "least_change_taken_as_resolved": "4%"}, "mean coordination number": {"bar": "missed, with an error in a change of 13% (15% among films), against a bar of 10% and 69% for predicting no change", "least_change_taken_as_resolved": "17%"}}}, "atoms_in_the_cell": {"Ga": 2, "O": 67, "Si": 7, "Sn": 16, "W": 6}, "density_g_per_cm3": 5.573, "youngs_modulus_gpa": 89.073, "mean_coordination": 5.226, "mean_bond_length_angstrom": 1.927, "formation_energy_ev_per_atom": -2.077, "static_dielectric_constant": 10.498, "refractive_index": 1.912, "tauc_gap_ev": 3.659, "bulk_modulus_gpa": 75.314, "shear_modulus_gpa": 34.183, "electronic_dielectric_constant": 3.513, "hse06_gap_between_levels_at_gamma_ev": 3.189, "failures": [], "structure_from_the_learned_potential": {"cubic_cell_side_angstrom": 10.97, "positions_angstrom": {"Ga": [[0.791, 6.594, 1.032], [1.697, 6.595, 6.103]], "O": [[7.9, 6.937, 0.802], [9.482, 9.966, 2.431], [9.881, 0.252, 4.765], [7.531, 4.876, 9.542], [0.673, 0.295, 8.709], [1.468, 5.727, 10.467], [4.496, 1.648, 10.307], [4.664, 0.656, 7.625], [5.13, 5.813, 3.035], [8.193, 7.375, 6.804], [0.034, 2.219, 6.708], [5.364, 2.886, 2.717], [8.953, 2.634, 2.375], [4.426, 10.748, 1.604], [2.327, 2.452, 8.432], [5.59, 9.676, 10.285], [0.203, 8.265, 0.222], [7.445, 9.812, 7.959], [6.946, 6.809, 4.489], [8.381, 4.155, 6.765], [10.262, 6.949, 2.11], [6.45, 3.014, 7.897], [2.134, 10.263, 2.825], [2.178, 2.429, 5.021], [2.289, 8.993, 9.424], [6.336, 4.26, 5.063], [4.833, 7.997, 1.314], [9.364, 1.759, 8.796], [10.589, 3.735, 4.564], [8.627, 8.837, 4.706], [1.668, 4.453, 6.563], [0.447, 1.692, 2.628], [1.68, 0.033, 5.292], [9.798, 9.242, 8.229], [7.354, 1.839, 4.385], [2.075, 0.239, 0.414], [3.345, 8.383, 4.013], [3.454, 3.87, 1.029], [2.207, 6.753, 7.987], [3.438, 5.845, 5.476], [4.251, 4.411, 9.327], [0.147, 8.929, 4.085], [1.332, 6.291, 4.209], [8.32, 8.957, 10.236], [3.029, 1.758, 2.435], [9.649, 6.739, 9.21], [4.293, 8.585, 7.692], [6.746, 7.506, 9.216], [7.158, 9.104, 1.486], [9.303, 3.888, 0.052], [10.801, 4.021, 8.488], [5.707, 5.926, 0.186], [4.082, 7.019, 9.694], [3.25, 4.175, 3.603], [7.438, 4.667, 2.767], [6.832, 3.095, 0.442], [1.785, 8.441, 6.076], [6.987, 0.771, 1.893], [7.192, 0.895, 9.902], [0.527, 2.387, 10.453], [2.594, 6.56, 1.605], [6.047, 5.541, 7.133], [4.274, 3.256, 6.604], [10.906, 6.149, 6.857], [10.076, 10.686, 10.846], [0.415, 4.657, 1.855], [9.385, 6.186, 4.818]], "Si": [[9.71, 9.825, 4.0], [6.426, 5.394, 3.878], [3.165, 7.928, 8.653], [3.804, 3.15, 2.404], [6.78, 4.176, 6.659], [8.308, 7.33, 5.154], [2.908, 0.266, 1.792]], "Sn": [[8.824, 10.82, 9.28], [7.885, 2.882, 9.625], [10.625, 5.488, 3.491], [5.498, 10.034, 8.283], [5.721, 0.561, 0.368], [3.337, 6.466, 3.499], [4.451, 2.445, 8.526], [9.278, 8.582, 1.078], [0.494, 5.886, 8.776], [0.349, 1.624, 4.614], [3.56, 5.527, 0.067], [10.621, 2.873, 1.27], [10.299, 4.173, 6.489], [7.585, 4.958, 0.697], [0.931, 10.023, 10.388], [5.764, 5.725, 9.027]], "W": [[0.605, 2.084, 8.662], [6.23, 8.103, 0.355], [8.532, 7.969, 8.503], [1.851, 9.41, 4.519], [7.206, 2.338, 2.766], [3.021, 3.9, 5.539]]}}, "structure_relaxed_by_dft": {"cubic_cell_side_angstrom": 10.954, "positions_angstrom": {"Ga": [[0.799, 6.594, 1.032], [1.683, 6.577, 6.09]], "O": [[7.888, 6.926, 0.829], [9.463, 9.964, 2.423], [9.853, 0.266, 4.761], [7.512, 4.874, 9.534], [0.677, 0.284, 8.665], [1.471, 5.708, 10.452], [4.502, 1.682, 10.318], [4.675, 0.643, 7.635], [5.135, 5.805, 3.022], [8.2, 7.365, 6.809], [0.018, 2.216, 6.689], [5.353, 2.886, 2.69], [8.953, 2.624, 2.354], [4.416, 10.711, 1.604], [2.327, 2.45, 8.391], [5.578, 9.658, 10.269], [0.206, 8.269, 0.216], [7.445, 9.797, 7.959], [6.936, 6.793, 4.506], [8.372, 4.133, 6.759], [10.246, 6.947, 2.111], [6.438, 3.012, 7.904], [2.093, 10.202, 2.784], [2.155, 2.431, 5.031], [2.283, 8.974, 9.398], [6.314, 4.246, 5.062], [4.802, 8.003, 1.338], [9.354, 1.765, 8.759], [10.548, 3.727, 4.546], [8.609, 8.83, 4.702], [1.628, 4.48, 6.491], [0.459, 1.679, 2.611], [1.696, 0.032, 5.266], [9.803, 9.232, 8.24], [7.338, 1.855, 4.373], [2.088, 0.25, 0.389], [3.376, 8.384, 4.028], [3.403, 3.84, 1.018], [2.209, 6.72, 7.981], [3.452, 5.836, 5.466], [4.243, 4.403, 9.319], [0.139, 8.921, 4.079], [1.333, 6.288, 4.181], [8.327, 8.96, 10.245], [3.026, 1.726, 2.463], [9.635, 6.727, 9.243], [4.297, 8.538, 7.653], [6.744, 7.505, 9.221], [7.136, 9.085, 1.505], [9.305, 3.885, 0.035], [10.791, 4.02, 8.472], [5.694, 5.92, 0.202], [4.08, 7.016, 9.69], [3.242, 4.162, 3.589], [7.446, 4.655, 2.776], [6.836, 3.097, 0.466], [1.762, 8.425, 6.073], [6.975, 0.757, 1.89], [7.211, 0.9, 9.926], [0.539, 2.381, 10.42], [2.604, 6.548, 1.603], [6.043, 5.542, 7.125], [4.269, 3.263, 6.608], [10.859, 6.17, 6.865], [10.079, 10.728, 10.831], [0.406, 4.648, 1.833], [9.379, 6.178, 4.81]], "Si": [[9.694, 9.819, 3.996], [6.423, 5.381, 3.881], [3.161, 7.906, 8.629], [3.784, 3.126, 2.392], [6.767, 4.163, 6.658], [8.303, 7.322, 5.158], [2.891, 0.245, 1.79]], "Sn": [[8.826, 10.814, 9.271], [7.878, 2.88, 9.613], [10.607, 5.475, 3.474], [5.494, 9.984, 8.254], [5.706, 0.541, 0.366], [3.352, 6.48, 3.494], [4.43, 2.435, 8.52], [9.266, 8.563, 1.089], [0.482, 5.887, 8.773], [0.331, 1.633, 4.596], [3.545, 5.498, 0.059], [10.618, 2.852, 1.247], [10.29, 4.187, 6.475], [7.588, 4.952, 0.703], [0.932, 10.021, 10.355], [5.749, 5.728, 9.018]], "W": [[0.599, 2.08, 8.624], [6.204, 8.077, 0.377], [8.523, 7.962, 8.512], [1.851, 9.391, 4.509], [7.196, 2.34, 2.742], [3.025, 3.899, 5.515]]}}, "run_times": ["melt and quench on the learned potential PET-MAD-S 1.6 (with VASP's single points, to correct its pressure), 6 runs (98 to 102 atoms): 1,973 to 8,838 s each on 16 vCPUs (AMD EPYC, Intel Xeon).", "r²SCAN+rVV10 relaxation in VASP, 6 runs (98 to 102 atoms): 1,362 to 4,791 s each on 16 vCPUs (AMD EPYC, Intel Xeon).", "r²SCAN response to a field in VASP, 4 runs (98 to 102 atoms): 1,587 to 4,410 s each on 16 vCPUs (AMD EPYC, Intel Xeon).", "r²SCAN+rVV10 force constants in VASP, 4 runs (98 to 102 atoms): 1,592 to 1,867 s each on 16 vCPUs (AMD EPYC).", "r²SCAN+rVV10 elastic constants in VASP, 6 runs (98 to 102 atoms): 2,028 to 4,379 s each on 16 vCPUs (AMD EPYC).", "HSE06 levels in VASP, 4 runs (98 to 102 atoms): 315 to 416 s each on 16 vCPUs (AMD EPYC).", "r²SCAN optical spectrum in VASP, 4 runs (98 to 102 atoms): 1,389 to 1,750 s each on 16 vCPUs (AMD EPYC, Intel Xeon)."]}